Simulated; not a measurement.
{"material": "amorphous Si₆₅Al₂₁Y₁₄ oxynitride with 23% N", "family": "silicate glasses and oxynitrides", "design": {"base": "Si", "second": "Al", "second_percent": 21, "third": "Y", "third_percent": 14, "fourth": null, "fourth_percent": 0, "nitrogen": 23}, "nominal_atomic_percent": {"Al": 7.96, "N": 14.28, "O": 47.8, "Si": 24.65, "Y": 5.31}, "method": "One cell of this glass, which learned potentials quenched from the melt and DFT then relaxed. One cell's values scatter about the glass's. Springs kept the hot anions from pairing. So fast a quench leaves more disorder than a real glass has, and the composition may really crystallise or unmix. VASP then calculated the cells in r²SCAN+rVV10 at one k-point, without spin. A cell counts as relaxed if no force is over 0.15 eV/Å. A learned potential proposes how the ions follow a strain or a field, and directions in which it slides are pinned. That can leave one cell's modulus a fifth too high. The moduli are Voigt's averages, an upper bound. Neighbours are counted within 1.32 times the cation's usual distance to its three nearest anions, and their means are over the cations. The mean bond length averages each kind of bond's median. The formation energy is from the elements' crystals and molecules, whose runs had their own cutoff and k-meshes, with no correction. The electrons' responses are plain r²SCAN's. The spectrum is of independent electrons on a finer mesh, with the empty bands raised by HSE06's shift. Tauc's line is fitted where α is 30,000 to 200,000 per cm, and no gap is given where it ends well below the cells' lowest transitions. The index is at 633 nm, from ε∞ in a finite field, with that spectrum's dispersion.", "check_against_measurements": {"summary": "Against measurements on dense films and bulk glasses of oxides and oxynitrides, this method's mean error, and its root-mean-square error in a change, were: density 1% low and 5% (45 cases); Young's modulus 18% low and 21% (29 cases); index 1% high and 3% (34 cases); dielectric constant κ 3% low and 37% (76 cases); Tauc gap 13% low and 23% (31 cases, and 1 with no value). Over amorphous materials of all sorts, they were 1% high and 2% for 50 bond lengths, and 1% high and 13% for 53 coordination numbers. No formation energy or thermal conductivity was compared.", "properties": {"density": {"bar": "met", "least_change_taken_as_resolved": "12%"}, "Young's modulus": {"bar": "missed, with an error in a change of 21% (23% among films), against a bar of 11% and 64% for predicting no change", "least_change_taken_as_resolved": "26%"}, "refractive index": {"bar": "missed, with an error in a change of 4.1% among films, against a bar of 3.5% and 19% for predicting no change", "least_change_taken_as_resolved": "7%"}, "dielectric constant κ": {"bar": "missed, with an error in a change of 37% (45% among films), against a bar of 15% and 90% for predicting no change", "least_change_taken_as_resolved": "45%"}, "Tauc gap": {"bar": "missed, with an error in a change of 23%, against a bar of 9% and 39% for predicting no change", "least_change_taken_as_resolved": "26%"}, "mean bond length": {"bar": "missed, with an error in a change of 2.7% among films, against a bar of 2% and 22% for predicting no change", "least_change_taken_as_resolved": "4%"}, "mean coordination number": {"bar": "missed, with an error in a change of 13% (15% among films), against a bar of 10% and 69% for predicting no change", "least_change_taken_as_resolved": "17%"}}}, "atoms_in_the_cell": {"Al": 9, "N": 14, "O": 48, "Si": 24, "Y": 5}, "density_g_per_cm3": 3.221, "youngs_modulus_gpa": 123.928, "mean_coordination": 4.395, "mean_bond_length_angstrom": 1.842, "formation_energy_ev_per_atom": -2.668, "bulk_modulus_gpa": 97.335, "shear_modulus_gpa": 48.116, "failures": [], "structure_from_the_learned_potential": {"cubic_cell_side_angstrom": 10.655, "positions_angstrom": {"Al": [[7.371, 1.105, 3.261], [9.706, 8.973, 4.344], [9.977, 5.393, 0.539], [5.956, 4.754, 0.964], [3.101, 4.094, 10.029], [8.176, 1.429, 8.202], [2.568, 8.205, 1.019], [0.876, 1.988, 6.315], [0.729, 10.605, 0.933]], "N": [[5.932, 4.591, 7.691], [5.386, 8.377, 4.913], [2.542, 4.819, 3.191], [7.254, 3.912, 5.066], [2.313, 9.925, 1.411], [10.346, 5.339, 9.401], [0.45, 3.626, 7.107], [9.216, 0.038, 4.128], [4.238, 2.762, 9.017], [8.858, 6.832, 1.128], [0.306, 0.213, 9.831], [6.033, 6.626, 0.967], [6.707, 0.155, 4.717], [5.01, 10.071, 2.497]], "O": [[2.635, 4.874, 5.818], [2.999, 1.27, 3.027], [0.836, 7.681, 0.58], [0.732, 0.518, 7.227], [7.309, 8.793, 2.175], [2.593, 1.663, 5.8], [4.85, 5.903, 4.383], [2.016, 5.242, 0.333], [1.723, 10.034, 4.348], [4.542, 3.49, 4.607], [9.31, 8.666, 8.785], [1.735, 7.217, 4.092], [6.522, 3.695, 10.288], [0.109, 5.587, 2.33], [0.362, 2.027, 4.599], [4.932, 9.603, 7.342], [9.674, 9.494, 0.732], [6.509, 1.975, 8.09], [8.328, 0.373, 9.614], [3.667, 7.855, 10.308], [7.326, 0.565, 1.514], [4.2, 4.471, 0.918], [2.876, 0.507, 8.808], [3.527, 5.416, 8.835], [6.557, 4.382, 2.581], [0.777, 6.328, 7.075], [9.08, 4.023, 1.149], [5.979, 2.089, 3.181], [8.748, 2.319, 3.114], [8.382, 8.786, 5.59], [8.512, 0.591, 6.773], [2.855, 8.56, 6.094], [10.281, 8.296, 2.911], [2.151, 2.605, 10.423], [0.228, 5.157, 4.789], [0.153, 8.475, 5.631], [1.505, 8.858, 8.503], [3.251, 6.945, 1.976], [4.472, 6.876, 6.908], [5.768, 6.957, 9.061], [7.024, 6.417, 6.007], [5.925, 9.199, 0.016], [4.161, 1.017, 0.539], [4.162, 0.045, 4.985], [7.311, 6.695, 3.482], [9.099, 2.815, 8.841], [10.608, 1.14, 1.977], [8.686, 4.973, 7.252]], "Si": [[5.39, 9.924, 4.192], [1.666, 8.53, 5.05], [5.841, 3.281, 8.854], [9.531, 9.916, 9.74], [3.34, 1.641, 9.932], [7.353, 7.197, 1.848], [4.443, 8.412, 6.391], [1.153, 5.783, 3.546], [2.723, 0.678, 4.503], [6.133, 6.87, 4.664], [8.129, 10.424, 5.475], [6.048, 3.483, 3.931], [4.92, 5.935, 8.122], [1.346, 10.448, 8.531], [9.88, 4.178, 8.267], [3.606, 0.251, 1.876], [6.363, 9.886, 1.423], [10.059, 7.995, 1.365], [5.299, 7.671, 10.448], [3.016, 5.407, 1.635], [7.19, 4.812, 6.482], [3.63, 4.812, 4.524], [1.055, 4.964, 6.254], [10.058, 1.356, 3.525]], "Y": [[8.888, 2.033, 0.546], [8.764, 4.616, 3.282], [1.617, 6.794, 9.138], [4.492, 0.999, 7.114], [9.393, 7.371, 7.135]]}}, "structure_relaxed_by_dft": {"cubic_cell_side_angstrom": 10.623, "positions_angstrom": {"Al": [[7.365, 1.057, 3.3], [9.655, 8.965, 4.328], [9.955, 5.423, 0.551], [5.966, 4.717, 0.983], [3.108, 4.046, 10.014], [8.186, 1.44, 8.168], [2.55, 8.199, 0.995], [0.861, 1.974, 6.284], [0.719, 0.056, 0.893]], "N": [[5.955, 4.569, 7.704], [5.37, 8.325, 4.886], [2.55, 4.789, 3.18], [7.248, 3.868, 5.083], [2.283, 9.928, 1.374], [10.323, 5.341, 9.384], [0.443, 3.607, 7.096], [9.107, 0.062, 4.071], [4.249, 2.741, 9.0], [8.846, 6.878, 1.087], [0.331, 0.21, 9.741], [6.037, 6.586, 0.964], [6.627, 0.174, 4.793], [4.967, 10.02, 2.499]], "O": [[2.63, 4.843, 5.809], [2.986, 1.29, 3.005], [0.834, 7.66, 0.565], [0.762, 0.47, 7.14], [7.258, 8.76, 2.217], [2.578, 1.693, 5.761], [4.856, 5.848, 4.351], [2.025, 5.2, 0.329], [1.679, 10.016, 4.326], [4.543, 3.445, 4.645], [9.227, 8.677, 8.793], [1.736, 7.194, 4.079], [6.55, 3.579, 10.302], [0.125, 5.573, 2.312], [0.319, 2.031, 4.579], [4.932, 9.555, 7.308], [9.667, 9.529, 0.747], [6.51, 1.95, 8.038], [8.297, 0.429, 9.609], [3.672, 7.828, 10.271], [7.268, 0.548, 1.534], [4.216, 4.45, 0.913], [2.897, 0.478, 8.742], [3.546, 5.367, 8.825], [6.54, 4.339, 2.599], [0.781, 6.31, 7.051], [8.986, 4.108, 1.176], [5.967, 2.046, 3.191], [8.677, 2.34, 3.094], [8.344, 8.771, 5.584], [8.56, 0.614, 6.744], [2.842, 8.518, 6.065], [10.256, 8.282, 2.913], [2.169, 2.551, 10.403], [0.225, 5.14, 4.769], [0.134, 8.45, 5.609], [1.504, 8.79, 8.433], [3.23, 6.935, 1.96], [4.458, 6.821, 6.877], [5.773, 6.938, 9.022], [7.009, 6.388, 5.992], [5.931, 9.157, 0.016], [4.196, 0.989, 0.523], [4.098, 0.008, 4.962], [7.324, 6.645, 3.47], [9.045, 2.847, 8.827], [10.552, 1.204, 1.947], [8.69, 4.985, 7.227]], "Si": [[5.353, 9.882, 4.191], [1.647, 8.509, 5.03], [5.846, 3.238, 8.828], [9.502, 9.939, 9.725], [3.355, 1.594, 9.882], [7.359, 7.177, 1.836], [4.428, 8.361, 6.363], [1.165, 5.763, 3.528], [2.685, 0.692, 4.474], [6.129, 6.827, 4.641], [8.08, 10.403, 5.482], [6.044, 3.439, 3.944], [4.923, 5.901, 8.102], [1.359, 10.385, 8.463], [9.86, 4.186, 8.255], [3.583, 0.256, 1.86], [6.319, 9.84, 1.437], [10.044, 8.025, 1.353], [5.301, 7.634, 10.415], [3.021, 5.385, 1.627], [7.197, 4.793, 6.48], [3.626, 4.767, 4.518], [1.048, 4.943, 6.239], [9.996, 1.377, 3.476]], "Y": [[8.533, 2.185, 0.544], [8.772, 4.607, 3.328], [1.635, 6.746, 9.102], [4.524, 0.981, 7.036], [9.376, 7.384, 7.152]]}}, "run_times": ["melt and quench on the learned potential PET-MAD-S 1.6 (with VASP's single points, to correct its pressure), 6 runs (100 to 103 atoms): 5,510 to 7,146 s each on 4 vCPUs (AMD EPYC).", "r²SCAN+rVV10 relaxation in VASP, 6 runs (100 to 103 atoms): 310 to 717 s each on 16 vCPUs (AMD EPYC, Intel Xeon).", "r²SCAN response to a field in VASP, 4 runs (100 to 103 atoms): 975 to 1,719 s each on 16 vCPUs (AMD EPYC, Intel Xeon).", "r²SCAN+rVV10 force constants in VASP, 4 runs (100 to 103 atoms): 503 to 834 s each on 16 vCPUs (AMD EPYC, Intel Xeon).", "r²SCAN+rVV10 elastic constants in VASP, 6 runs (100 to 103 atoms): 773 to 2,689 s each on 16 vCPUs (AMD EPYC).", "HSE06 levels in VASP, 4 runs (100 to 103 atoms): 118 to 214 s each on 16 vCPUs (AMD EPYC, Intel Xeon).", "r²SCAN optical spectrum in VASP, 4 runs (100 to 103 atoms): 521 to 819 s each on 16 vCPUs (AMD EPYC)."]}